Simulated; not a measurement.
{"material": "amorphous AlScO₃ on In₂AsP", "family": "amorphous insulators on silicon, germanium and other cubic channels", "design": {"channel": "In2AsP", "host": "Al", "guest": "Sc", "share": 0.5, "nitrogen": 0}, "what": "one periodic stack of amorphous AlScO₃ and In₂AsP(001), with two interfaces", "formula": "Al33In48Sc33As20O111P20", "method": "A stack is periodic, with two abrupt interfaces on In₂AsP(001), and has no native oxide, interlayer, hydrogen or fixed charge. Both of the channel's faces end in In. The insulator has just enough extra anions to take the electrons of the faces' cut bonds. The channel is an unstrained, ordered cell of eight atoms, and not a random alloy. The insulator was melted and quenched between the faces by the learned potential PET-MAD, with every mass set to 25 u, under restraints that keep the channel whole, its back bonds free of anions, the anions apart and the film unpolarised. Then r²SCAN relaxed it for up to about eight steps at one k-point, with the channel's inner planes held, and lined up the two sides by the potentials at their atoms. The insulator's edges are medians over 6 cells of the glass alone, which PET-MAD quenched and r²SCAN relaxed. They are from PBE0 with 1/ε∞ of exact exchange, in one snapshot of PET-MAD's zero-point and 300 K vibrations. The channel's edges are HSE06's at r²SCAN's lattice, with the valence edge raised as spin–orbit coupling raises r²SCAN's. The code is our DFT code, but for the channel's lattice and spin–orbit shift and the glass's ε∞, which are VASP's.", "check_against_measurements": {"summary": "This method failed its check, against internal photoemission from one group on 12 channels and photoemission from seven groups on silicon. Between channels, a change in the insulator's conduction edge over the channel's valence edge was 0.68 eV off (root mean square), where 0.5 was allowed and predicting no change gives 0.70. A change of insulator was 0.69 eV off for electrons, against 0.64, and 0.87 for holes, against 0.92. Without silica, both were about twice as far off as predicting no change. Against internal photoemission, the conduction edges of insulators other than silica lay 0.5 eV too low on silicon, on average, and 0.5 eV too high on germanium. Barriers for holes were 0.7 eV too high on average, and Al₂O₃'s and HfO₂'s on silicon 0.9 to 2.3 eV too high. Nine of the alloy channels weren't compared, SiGe among them. The channel's gap, which the barrier for electrons subtracts, is unchecked, as are the density, the permittivity and the bonds.", "properties": {}}, "caveats": ["The potential feels no long-range field, and it sets where the ions near the interface end up, and so the interface's dipole. Melting eight pairs again in r²SCAN moved their mean barriers by up to 0.7 eV, and the standard errors leave that out.", "A stack has a gap if r²SCAN gives it over 0.3 eV at its one k-point. The others are averaged in, and the mean is unsound if they are the majority.", "By our own rule, a cell is partly crystallised if its cations' strongest Bragg peak is over half a perfect crystal's. Glassy ones have 0.15 to 0.4 of it, and some lie between.", "The hybrid's gaps of these glasses can miss those of real films by about 2 eV either way. Silica's is 9.9 eV against a measured 8.9 (Afanas'ev and Stesmans, 2000)."], "this_stack": {"electron_barrier_ev": 3.25, "hole_barrier_ev": 2.538, "r2scan_gap_at_one_k_point_ev": 1.536}, "mean_of_all_stacks": {"electron_barrier_ev": 3.241, "hole_barrier_ev": 2.546, "percent_with_a_gap": 100.0}, "partly_crystallised": false, "strongest_bragg_peak_of_the_cations": 0.173, "mean_atom_of_the_channel_faces": {"bonds_to_insulator_anions": 2.375, "bonds_to_insulator_cations": 0.688, "bonds_along_the_face": 0.0, "share_with_under_four_bonds": 0.0}, "largest_force_left_ev_angstrom": 0.063, "quench_ps": 13.8, "structure_from_learned_potential": {"lattice_angstrom": [[12.012, 0.0, 0.0], [0.0, 12.012, 0.0], [0.0, 0.0, 33.076]], "sites_fractional": [["In", 0.0096, 0.0187, 0.4511], ["In", 0.2373, 0.2495, 0.4494], ["In", 0.9815, 0.5515, 0.4778], ["In", 0.275, 0.7844, 0.456], ["In", 0.512, 0.0033, 0.4687], ["In", 0.7176, 0.2377, 0.4431], ["In", 0.5255, 0.5309, 0.465], ["In", 0.7747, 0.797, 0.4439], ["P", 0.1144, 0.3909, 0.4147], ["As", 0.3829, 0.1198, 0.4139], ["P", 0.1341, 0.8849, 0.4102], ["As", 0.3786, 0.627, 0.4138], ["P", 0.6074, 0.3854, 0.4088], ["As", 0.8781, 0.1351, 0.4046], ["P", 0.6192, 0.8921, 0.409], ["As", 0.8802, 0.6263, 0.4119], ["In", 0.0151, 0.2625, 0.3634], ["In", 0.2535, 0.0063, 0.3633], ["In", 0.0113, 0.7528, 0.3648], ["In", 0.2467, 0.501, 0.3666], ["In", 0.4992, 0.2484, 0.3636], ["In", 0.7471, 0.0031, 0.362], ["In", 0.5052, 0.751, 0.3654], ["In", 0.7448, 0.4991, 0.3647], ["P", 0.125, 0.125, 0.3178], ["As", 0.375, 0.375, 0.3178], ["P", 0.125, 0.625, 0.3178], ["As", 0.375, 0.875, 0.3178], ["P", 0.625, 0.125, 0.3178], ["As", 0.875, 0.375, 0.3178], ["P", 0.625, 0.625, 0.3178], ["As", 0.875, 0.875, 0.3178], ["In", 0.004, 0.0, 0.2724], ["In", 0.246, 0.25, 0.2724], ["In", 0.004, 0.5, 0.2724], ["In", 0.246, 0.75, 0.2724], ["In", 0.504, 0.0, 0.2724], ["In", 0.746, 0.25, 0.2724], ["In", 0.504, 0.5, 0.2724], ["In", 0.746, 0.75, 0.2724], ["P", 0.125, 0.375, 0.227], ["As", 0.375, 0.125, 0.227], ["P", 0.125, 0.875, 0.227], ["As", 0.375, 0.625, 0.227], ["P", 0.625, 0.375, 0.227], ["As", 0.875, 0.125, 0.227], ["P", 0.625, 0.875, 0.227], ["As", 0.875, 0.625, 0.227], ["In", 0.004, 0.25, 0.1816], ["In", 0.246, 0.0, 0.1816], ["In", 0.004, 0.75, 0.1816], ["In", 0.246, 0.5, 0.1816], ["In", 0.504, 0.25, 0.1816], ["In", 0.746, 0.0, 0.1816], ["In", 0.504, 0.75, 0.1816], ["In", 0.746, 0.5, 0.1816], ["P", 0.125, 0.125, 0.1362], ["As", 0.375, 0.375, 0.1362], ["P", 0.125, 0.625, 0.1362], ["As", 0.375, 0.875, 0.1362], ["P", 0.625, 0.125, 0.1362], ["As", 0.875, 0.375, 0.1362], ["P", 0.625, 0.625, 0.1362], ["As", 0.875, 0.875, 0.1362], ["In", 0.0067, 0.0017, 0.0918], ["In", 0.2472, 0.2502, 0.0914], ["In", 0.0112, 0.4985, 0.0878], ["In", 0.2473, 0.7488, 0.0892], ["In", 0.5046, 0.0011, 0.0902], ["In", 0.7457, 0.2541, 0.0917], ["In", 0.4987, 0.5044, 0.0923], ["In", 0.757, 0.7411, 0.0921], ["P", 0.1595, 0.3935, 0.0447], ["As", 0.3774, 0.1298, 0.0436], ["P", 0.1317, 0.8867, 0.0448], ["As", 0.381, 0.6249, 0.0425], ["P", 0.6226, 0.3825, 0.0485], ["As", 0.8986, 0.1495, 0.0489], ["P", 0.6481, 0.8827, 0.0514], ["As", 0.8851, 0.6322, 0.0389], ["In", 0.0516, 0.256, 0.0054], ["In", 0.2395, 0.0218, 0.9973], ["In", 0.9964, 0.7916, 0.9966], ["In", 0.2988, 0.4934, 0.9836], ["In", 0.5138, 0.2542, 0.0014], ["In", 0.7675, 0.0208, 0.01], ["In", 0.535, 0.7536, 0.0109], ["In", 0.7264, 0.5156, 0.0032], ["O", 0.5685, 0.4625, 0.7138], ["O", 0.7988, 0.143, 0.9474], ["Al", 0.6863, 0.8302, 0.8762], ["O", 0.9354, 0.5794, 0.8283], ["Sc", 0.6665, 0.3059, 0.8379], ["O", 0.6194, 0.2147, 0.7269], ["O", 0.323, 0.1231, 0.5769], ["O", 0.4044, 0.3712, 0.9606], ["O", 0.0861, 0.2796, 0.5525], ["O", 0.9475, 0.0567, 0.6974], ["O", 0.6485, 0.1117, 0.4792], ["O", 0.7933, 0.284, 0.4974], ["O", 0.0864, 0.8992, 0.7422], ["Al", 0.9541, 0.5384, 0.6268], ["Sc", 0.3342, 0.1297, 0.6401], ["O", 0.3228, 0.6163, 0.7376], ["O", 0.8916, 0.9233, 0.9766], ["O", 0.898, 0.9005, 0.4737], ["O", 0.1744, 0.5184, 0.8073], ["O", 0.3274, 0.5087, 0.6517], ["Sc", 0.9347, 0.9975, 0.7557], ["Al", 0.7968, 0.6262, 0.8366], ["O", 0.724, 0.6691, 0.795], ["Sc", 0.975, 0.7757, 0.6092], ["Sc", 0.2687, 0.2622, 0.7476], ["O", 0.1193, 0.0033, 0.5513], ["O", 0.3726, 0.3894, 0.5775], ["O", 0.4269, 0.0814, 0.6951], ["Al", 0.9174, 0.9932, 0.6502], ["O", 0.1379, 0.1394, 0.9687], ["O", 0.225, 0.5685, 0.5718], ["Sc", 0.6621, 0.5649, 0.7541], ["Al", 0.5988, 0.7465, 0.6883], ["O", 0.5579, 0.2656, 0.5468], ["O", 0.5143, 0.981, 0.5334], ["Sc", 0.0609, 0.9709, 0.8458], ["Al", 0.4274, 0.3194, 0.5333], ["O", 0.0507, 0.9417, 0.9039], ["Al", 0.1928, 0.5519, 0.7524], ["O", 0.5174, 0.0712, 0.9276], ["Al", 0.0463, 0.7756, 0.7673], ["O", 0.1956, 0.4216, 0.7272], ["Al", 0.1965, 0.6487, 0.9224], ["O", 0.4648, 0.6938, 0.6571], ["Sc", 0.2781, 0.1069, 0.8243], ["Sc", 0.7653, 0.4221, 0.5371], ["O", 0.626, 0.4056, 0.7881], ["O", 0.8983, 0.1088, 0.5301], ["O", 0.6739, 0.0894, 0.5893], ["Al", 0.4109, 0.01, 0.7425], ["Al", 0.5628, 0.345, 0.7467], ["O", 0.6847, 0.1693, 0.804], ["O", 0.5393, 0.4639, 0.6316], ["O", 0.5292, 0.686, 0.7342], ["O", 0.5471, 0.6803, 0.5026], ["O", 0.2455, 0.282, 0.8069], ["O", 0.5914, 0.7972, 0.5832], ["Al", 0.1978, 0.8743, 0.5546], ["O", 0.7554, 0.6984, 0.881], ["Sc", 0.894, 0.0133, 0.9251], ["O", 0.5739, 0.88, 0.6706], ["O", 0.8363, 0.4544, 0.6304], ["Sc", 0.1962, 0.1618, 0.5395], ["O", 0.4824, 0.2512, 0.6453], ["Al", 0.1611, 0.3809, 0.8304], ["O", 0.2741, 0.958, 0.9397], ["O", 0.0255, 0.8898, 0.6481], ["O", 0.9818, 0.1635, 0.7649], ["O", 0.2426, 0.7785, 0.8871], ["Sc", 0.9674, 0.2008, 0.8249], ["O", 0.3742, 0.8711, 0.7267], ["O", 0.7745, 0.4358, 0.9499], ["O", 0.5463, 0.8094, 0.8915], ["O", 0.1295, 0.7716, 0.5837], ["Sc", 0.7452, 0.8325, 0.7718], ["O", 0.7699, 0.7496, 0.5071], ["O", 0.502, 0.2991, 0.8728], ["Al", 0.5032, 0.3756, 0.9197], ["O", 0.1572, 0.206, 0.7084], ["O", 0.2566, 0.9958, 0.6592], ["O", 0.9433, 0.0943, 0.6122], ["O", 0.9238, 0.661, 0.6556], ["O", 0.678, 0.6454, 0.6557], ["Al", 0.2482, 0.8039, 0.8332], ["O", 0.5403, 0.0112, 0.7642], ["Al", 0.9015, 0.4331, 0.847], ["Al", 0.3928, 0.7417, 0.754], ["O", 0.4673, 0.0075, 0.6204], ["Sc", 0.7212, 0.1519, 0.5335], ["Sc", 0.1573, 0.8885, 0.6845], ["O", 0.4289, 0.2992, 0.7307], ["O", 0.4557, 0.8164, 0.9609], ["O", 0.0867, 0.6502, 0.7472], ["O", 0.1207, 0.7586, 0.9511], ["Al", 0.0795, 0.4516, 0.9149], ["Sc", 0.1431, 0.3559, 0.6729], ["Sc", 0.6875, 0.4525, 0.6634], ["Sc", 0.4333, 0.5618, 0.6945], ["O", 0.9242, 0.8825, 0.5623], ["O", 0.4237, 0.6416, 0.5744], ["O", 0.8319, 0.2946, 0.8529], ["Al", 0.0799, 0.6123, 0.8328], ["O", 0.767, 0.0011, 0.7562], ["O", 0.3386, 0.6171, 0.9353], ["Sc", 0.4725, 0.8033, 0.5362], ["O", 0.4089, 0.8647, 0.4804], ["Sc", 0.6204, 0.2392, 0.6051], ["Sc", 0.4029, 0.8898, 0.6623], ["O", 0.716, 0.287, 0.6541], ["O", 0.1061, 0.756, 0.8192], ["Sc", 0.8694, 0.2979, 0.9216], ["O", 0.5527, 0.5112, 0.9076], ["Al", 0.0133, 0.1839, 0.7125], ["O", 0.3147, 0.0983, 0.7669], ["Al", 0.6798, 0.64, 0.5193], ["Al", 0.9711, 0.0256, 0.5659], ["Al", 0.5076, 0.152, 0.8814], ["O", 0.5953, 0.2819, 0.9451], ["O", 0.3545, 0.7589, 0.8037], ["O", 0.6946, 0.5155, 0.4898], ["O", 0.7333, 0.7558, 0.7165], ["Al", 0.6497, 0.1426, 0.9409], ["O", 0.6251, 0.6384, 0.969], ["O", 0.116, 0.5836, 0.8832], ["O", 0.6581, 0.1491, 0.8803], ["O", 0.4025, 0.072, 0.8613], ["O", 0.065, 0.4407, 0.6264], ["O", 0.7684, 0.9443, 0.8958], ["Sc", 0.7134, 0.545, 0.9114], ["O", 0.1177, 0.1317, 0.8492], ["O", 0.3377, 0.885, 0.5688], ["O", 0.9137, 0.0328, 0.825], ["O", 0.1619, 0.3545, 0.8846], ["O", 0.1259, 0.5363, 0.5105], ["O", 0.9755, 0.2883, 0.6784], ["Sc", 0.9616, 0.2538, 0.5107], ["Al", 0.8037, 0.6576, 0.6857], ["Al", 0.9007, 0.8128, 0.5164], ["O", 0.8017, 0.912, 0.6376], ["Al", 0.358, 0.5233, 0.5531], ["O", 0.9585, 0.1632, 0.8975], ["O", 0.26, 0.7763, 0.6594], ["Al", 0.4984, 0.2049, 0.6957], ["O", 0.0153, 0.3629, 0.8217], ["Sc", 0.4911, 0.6746, 0.9264], ["Sc", 0.0866, 0.4503, 0.563], ["O", 0.2172, 0.9464, 0.8306], ["O", 0.7554, 0.4898, 0.8536], ["O", 0.909, 0.827, 0.7769], ["O", 0.7714, 0.2885, 0.5754], ["O", 0.6931, 0.5693, 0.5657], ["O", 0.4232, 0.4586, 0.5099], ["O", 0.778, 0.5331, 0.7132], ["Sc", 0.6463, 0.9329, 0.6171], ["Sc", 0.1124, 0.2012, 0.9106], ["O", 0.6904, 0.8883, 0.8271], ["O", 0.9335, 0.4298, 0.5251], ["O", 0.0253, 0.3222, 0.9472], ["O", 0.2781, 0.2919, 0.6453], ["O", 0.9975, 0.6057, 0.5819], ["Al", 0.1702, 0.8697, 0.9209], ["Al", 0.6536, 0.0962, 0.7589], ["Sc", 0.8676, 0.2849, 0.631], ["Sc", 0.3008, 0.6572, 0.6219], ["Sc", 0.4369, 0.9307, 0.9174], ["Al", 0.3978, 0.3831, 0.6307], ["O", 0.6269, 0.1104, 0.9941], ["O", 0.2087, 0.7717, 0.5144], ["O", 0.1495, 0.5262, 0.9537], ["O", 0.3173, 0.2474, 0.5075], ["Al", 0.1193, 0.667, 0.541], ["O", 0.0976, 0.1574, 0.4819], ["Sc", 0.7454, 0.04, 0.8407], ["O", 0.9403, 0.4466, 0.8975], ["Al", 0.417, 0.0107, 0.571], ["Sc", 0.5776, 0.6351, 0.6047], ["O", 0.9962, 0.7065, 0.5105]]}, "structure_after_r2scan": {"lattice_angstrom": [[12.012, 0.0, 0.0], [0.0, 12.012, 0.0], [0.0, 0.0, 33.076]], "sites_fractional": [["In", 0.9905, 0.0068, 0.4524], ["In", 0.2176, 0.2414, 0.4487], ["In", 0.9586, 0.5341, 0.4754], ["In", 0.2593, 0.7716, 0.4522], ["In", 0.492, 0.992, 0.468], ["In", 0.7003, 0.2237, 0.4423], ["In", 0.5078, 0.5152, 0.4635], ["In", 0.7551, 0.7841, 0.4425], ["P", 0.103, 0.3866, 0.4133], ["As", 0.3699, 0.1168, 0.414], ["P", 0.1206, 0.8812, 0.4095], ["As", 0.3691, 0.6178, 0.4117], ["P", 0.5979, 0.3768, 0.4077], ["As", 0.8682, 0.1296, 0.4052], ["P", 0.6062, 0.8872, 0.4077], ["As", 0.867, 0.6193, 0.4102], ["In", 0.0074, 0.2549, 0.3634], ["In", 0.2463, 0.0003, 0.3636], ["In", 0.0035, 0.7463, 0.3647], ["In", 0.2388, 0.493, 0.3657], ["In", 0.4907, 0.2404, 0.3631], ["In", 0.7408, 0.9966, 0.3623], ["In", 0.4979, 0.7438, 0.3648], ["In", 0.7369, 0.4909, 0.3642], ["P", 0.125, 0.125, 0.3178], ["As", 0.375, 0.375, 0.3178], ["P", 0.125, 0.625, 0.3178], ["As", 0.375, 0.875, 0.3178], ["P", 0.625, 0.125, 0.3178], ["As", 0.875, 0.375, 0.3178], ["P", 0.625, 0.625, 0.3178], ["As", 0.875, 0.875, 0.3178], ["In", 0.004, 0.0, 0.2724], ["In", 0.246, 0.25, 0.2724], ["In", 0.004, 0.5, 0.2724], ["In", 0.246, 0.75, 0.2724], ["In", 0.504, 0.0, 0.2724], ["In", 0.746, 0.25, 0.2724], ["In", 0.504, 0.5, 0.2724], ["In", 0.746, 0.75, 0.2724], ["P", 0.125, 0.375, 0.227], ["As", 0.375, 0.125, 0.227], ["P", 0.125, 0.875, 0.227], ["As", 0.375, 0.625, 0.227], ["P", 0.625, 0.375, 0.227], ["As", 0.875, 0.125, 0.227], ["P", 0.625, 0.875, 0.227], ["As", 0.875, 0.625, 0.227], ["In", 0.004, 0.25, 0.1816], ["In", 0.246, 0.0, 0.1816], ["In", 0.004, 0.75, 0.1816], ["In", 0.246, 0.5, 0.1816], ["In", 0.504, 0.25, 0.1816], ["In", 0.746, 0.0, 0.1816], ["In", 0.504, 0.75, 0.1816], ["In", 0.746, 0.5, 0.1816], ["P", 0.125, 0.125, 0.1362], ["As", 0.375, 0.375, 0.1362], ["P", 0.125, 0.625, 0.1362], ["As", 0.375, 0.875, 0.1362], ["P", 0.625, 0.125, 0.1362], ["As", 0.875, 0.375, 0.1362], ["P", 0.625, 0.625, 0.1362], ["As", 0.875, 0.875, 0.1362], ["In", 0.0076, 0.9995, 0.0911], ["In", 0.25, 0.2465, 0.0906], ["In", 0.0108, 0.4971, 0.0875], ["In", 0.2491, 0.746, 0.0883], ["In", 0.5049, 0.9992, 0.0892], ["In", 0.7471, 0.2518, 0.0913], ["In", 0.498, 0.5042, 0.0917], ["In", 0.7565, 0.7406, 0.0913], ["P", 0.1572, 0.3882, 0.0437], ["As", 0.3723, 0.1206, 0.0416], ["P", 0.1273, 0.8789, 0.0433], ["As", 0.3771, 0.6184, 0.0406], ["P", 0.619, 0.3765, 0.0483], ["As", 0.8966, 0.1444, 0.0475], ["P", 0.6462, 0.8792, 0.0493], ["As", 0.8805, 0.6259, 0.0382], ["In", 0.0533, 0.2454, 0.0044], ["In", 0.2348, 0.0096, 0.9944], ["In", 0.9888, 0.7833, 0.9955], ["In", 0.287, 0.4803, 0.9822], ["In", 0.5103, 0.2482, 0.0008], ["In", 0.7636, 0.0189, 0.0073], ["In", 0.5326, 0.7471, 0.0091], ["In", 0.7205, 0.5095, 0.0024], ["O", 0.5426, 0.4376, 0.7125], ["O", 0.7866, 0.1225, 0.9472], ["Al", 0.671, 0.81, 0.8747], ["O", 0.9156, 0.5534, 0.8254], ["Sc", 0.6464, 0.2856, 0.8349], ["O", 0.5891, 0.188, 0.7253], ["O", 0.2959, 0.103, 0.5748], ["O", 0.3975, 0.3583, 0.9604], ["O", 0.0599, 0.2637, 0.5518], ["O", 0.9203, 0.0314, 0.6956], ["O", 0.6309, 0.0963, 0.4775], ["O", 0.7696, 0.2682, 0.4973], ["O", 0.0598, 0.8745, 0.7404], ["Al", 0.9244, 0.5171, 0.6268], ["Sc", 0.3025, 0.1063, 0.6386], ["O", 0.2979, 0.589, 0.733], ["O", 0.8844, 0.9129, 0.9744], ["O", 0.8808, 0.8837, 0.4723], ["O", 0.1577, 0.4961, 0.8051], ["O", 0.2952, 0.4845, 0.6494], ["Sc", 0.911, 0.9738, 0.7544], ["Al", 0.7769, 0.6009, 0.8339], ["O", 0.7003, 0.6444, 0.7929], ["Sc", 0.9531, 0.7487, 0.6053], ["Sc", 0.2427, 0.235, 0.7449], ["O", 0.0933, 0.9834, 0.5475], ["O", 0.3497, 0.372, 0.5747], ["O", 0.3938, 0.0621, 0.6925], ["Al", 0.8869, 0.9706, 0.648], ["O", 0.1331, 0.128, 0.9663], ["O", 0.1992, 0.5479, 0.5686], ["Sc", 0.6318, 0.5393, 0.7533], ["Al", 0.5736, 0.7302, 0.6876], ["O", 0.5367, 0.2525, 0.544], ["O", 0.4898, 0.9648, 0.5321], ["Sc", 0.0458, 0.9493, 0.8433], ["Al", 0.4053, 0.3034, 0.5308], ["O", 0.038, 0.9257, 0.9018], ["Al", 0.1695, 0.5262, 0.7499], ["O", 0.5044, 0.0574, 0.9268], ["Al", 0.0211, 0.7509, 0.7656], ["O", 0.1677, 0.3941, 0.7258], ["Al", 0.1792, 0.6296, 0.92], ["O", 0.4282, 0.6731, 0.6521], ["Sc", 0.2641, 0.0836, 0.8228], ["Sc", 0.7417, 0.4053, 0.5362], ["O", 0.5993, 0.3825, 0.7858], ["O", 0.877, 0.09, 0.5277], ["O", 0.6441, 0.0734, 0.5871], ["Al", 0.3832, 0.982, 0.7382], ["Al", 0.5348, 0.3196, 0.7449], ["O", 0.636, 0.1413, 0.804], ["O", 0.5058, 0.4478, 0.6325], ["O", 0.5024, 0.6633, 0.7305], ["O", 0.5266, 0.6641, 0.5006], ["O", 0.2297, 0.2572, 0.8047], ["O", 0.5626, 0.7788, 0.5807], ["Al", 0.1737, 0.8554, 0.5514], ["O", 0.7396, 0.6777, 0.8779], ["Sc", 0.8801, 0.9956, 0.9216], ["O", 0.5387, 0.8573, 0.6677], ["O", 0.8074, 0.4329, 0.63], ["Sc", 0.1712, 0.1471, 0.5381], ["O", 0.4531, 0.2306, 0.6425], ["Al", 0.1478, 0.3582, 0.8282], ["O", 0.262, 0.9394, 0.9369], ["O", 0.993, 0.8651, 0.6451], ["O", 0.965, 0.1379, 0.7621], ["O", 0.223, 0.7564, 0.8843], ["Sc", 0.9532, 0.1798, 0.8215], ["O", 0.3417, 0.8446, 0.7221], ["O", 0.77, 0.4281, 0.9498], ["O", 0.5313, 0.7909, 0.8905], ["O", 0.1057, 0.7494, 0.5788], ["Sc", 0.7191, 0.81, 0.7709], ["O", 0.7492, 0.7327, 0.5053], ["O", 0.4873, 0.2802, 0.8723], ["Al", 0.4923, 0.3595, 0.9184], ["O", 0.1338, 0.1786, 0.704], ["O", 0.2269, 0.9687, 0.6552], ["O", 0.9175, 0.0715, 0.6103], ["O", 0.8931, 0.6413, 0.654], ["O", 0.646, 0.627, 0.6551], ["Al", 0.2274, 0.7798, 0.8303], ["O", 0.5156, 0.9738, 0.7574], ["Al", 0.8832, 0.4058, 0.8426], ["Al", 0.3642, 0.7156, 0.7494], ["O", 0.4381, 0.9867, 0.6185], ["Sc", 0.6998, 0.1346, 0.5327], ["Sc", 0.1258, 0.8651, 0.6818], ["O", 0.401, 0.2776, 0.7277], ["O", 0.4442, 0.8035, 0.9602], ["O", 0.0631, 0.6252, 0.7459], ["O", 0.1067, 0.7415, 0.9492], ["Al", 0.0647, 0.4312, 0.9121], ["Sc", 0.1156, 0.3321, 0.6707], ["Sc", 0.6585, 0.4333, 0.6626], ["Sc", 0.4109, 0.5367, 0.6891], ["O", 0.8992, 0.8625, 0.561], ["O", 0.3963, 0.6229, 0.5707], ["O", 0.8126, 0.27, 0.8394], ["Al", 0.0602, 0.5882, 0.8302], ["O", 0.7429, 0.9842, 0.7598], ["O", 0.3226, 0.6027, 0.934], ["Sc", 0.4473, 0.7847, 0.5337], ["O", 0.3912, 0.8517, 0.4775], ["Sc", 0.5921, 0.2218, 0.6028], ["Sc", 0.3697, 0.8602, 0.6574], ["O", 0.6849, 0.2679, 0.6527], ["O", 0.0839, 0.7333, 0.8172], ["Sc", 0.8584, 0.283, 0.9253], ["O", 0.5381, 0.4967, 0.9071], ["Al", 0.9899, 0.1572, 0.7094], ["O", 0.2929, 0.0719, 0.7648], ["Al", 0.658, 0.6245, 0.5186], ["Al", 0.9464, 0.005, 0.5639], ["Al", 0.4962, 0.1329, 0.8793], ["O", 0.5918, 0.2721, 0.9431], ["O", 0.3298, 0.732, 0.7995], ["O", 0.676, 0.5004, 0.4891], ["O", 0.7076, 0.7435, 0.714], ["Al", 0.637, 0.1289, 0.9394], ["O", 0.6183, 0.6277, 0.967], ["O", 0.0958, 0.5629, 0.8811], ["O", 0.6478, 0.1318, 0.8799], ["O", 0.391, 0.0508, 0.8598], ["O", 0.0365, 0.4214, 0.6257], ["O", 0.754, 0.924, 0.8932], ["Sc", 0.6986, 0.5297, 0.9106], ["O", 0.1035, 0.1086, 0.848], ["O", 0.3124, 0.8664, 0.5664], ["O", 0.8974, 0.012, 0.8239], ["O", 0.1483, 0.3337, 0.8825], ["O", 0.1029, 0.5164, 0.5076], ["O", 0.9491, 0.2632, 0.6765], ["Sc", 0.9387, 0.2383, 0.5095], ["Al", 0.7742, 0.6404, 0.6844], ["Al", 0.8805, 0.7942, 0.5146], ["O", 0.7638, 0.9014, 0.6373], ["Al", 0.3327, 0.5041, 0.5498], ["O", 0.9402, 0.1527, 0.8953], ["O", 0.2222, 0.7506, 0.656], ["Al", 0.4697, 0.1828, 0.6929], ["O", 0.0037, 0.3401, 0.8192], ["Sc", 0.4762, 0.6592, 0.9261], ["Sc", 0.0579, 0.4352, 0.5623], ["O", 0.2018, 0.9232, 0.828], ["O", 0.7373, 0.4656, 0.8529], ["O", 0.8839, 0.8029, 0.7753], ["O", 0.7472, 0.2696, 0.5744], ["O", 0.6653, 0.5523, 0.565], ["O", 0.3993, 0.4413, 0.5066], ["O", 0.7479, 0.5162, 0.7119], ["Sc", 0.6128, 0.917, 0.6153], ["Sc", 0.0969, 0.1823, 0.9078], ["O", 0.6687, 0.8679, 0.8259], ["O", 0.9099, 0.4137, 0.5229], ["O", 0.0132, 0.3071, 0.9472], ["O", 0.2477, 0.2694, 0.641], ["O", 0.9663, 0.5825, 0.5814], ["Al", 0.1571, 0.8512, 0.9186], ["Al", 0.6208, 0.0694, 0.7578], ["Sc", 0.8378, 0.2642, 0.6302], ["Sc", 0.2712, 0.633, 0.6198], ["Sc", 0.4256, 0.9158, 0.9157], ["Al", 0.3665, 0.3607, 0.6283], ["O", 0.6155, 0.1018, 0.9933], ["O", 0.1918, 0.7541, 0.5105], ["O", 0.1365, 0.5057, 0.9507], ["O", 0.294, 0.2311, 0.5064], ["Al", 0.1043, 0.6487, 0.5355], ["O", 0.078, 0.1482, 0.4806], ["Sc", 0.7267, 0.0204, 0.8371], ["O", 0.9264, 0.4127, 0.893], ["Al", 0.3903, 0.9923, 0.569], ["Sc", 0.5468, 0.6192, 0.603], ["O", 0.976, 0.6879, 0.509]]}, "definitions": "The barrier for holes is the channel's valence edge less the insulator's, and that for electrons is the insulator's conduction edge less the channel's. By our own rule, the glass's valence edge passes over one filled level for every 20 anions, which in oxides usually puts it 0.2 to 0.7 eV under the highest, and with nitrogen can put it further. Its conduction edge passes over up to as many empty levels that are spread over fewer than ten atoms.", "run_times": ["r²SCAN and HSE06 on the channel's crystal in our DFT code (8 atoms): 118 s on 16 vCPUs (AMD EPYC).", "melt, quench and vibrations of the glass with PET-MAD, 6 runs (115 atoms): 2,733 to 3,621 s each on 4 vCPUs (AMD EPYC).", "r²SCAN relaxation of the glass in our DFT code, 6 runs (115 atoms): 91 to 997 s each on 16 vCPUs (AMD EPYC, Intel Xeon).", "levels of the glass in our DFT code, once with HSE06 and twice with dielectric-dependent PBE0, 6 runs (115 atoms): 231 to 349 s each on 16 vCPUs (AMD EPYC, Intel Xeon).", "melt and quench of the insulator on the channel with PET-MAD, 10 runs (265 atoms): 601 to 2,097 s each on 16 vCPUs (AMD EPYC, Intel Xeon).", "r²SCAN relaxation of the stack in our DFT code, 10 runs (265 atoms): 243 to 558 s each on 16 vCPUs (AMD EPYC, Intel Xeon)."]}